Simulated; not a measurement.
{"formula": "GdZnIn", "space_group": "P6_3/mmc", "property": "orbital make-up of the electronic states", "method": {"name": "r²SCAN, with Löwdin's projections of the states", "program": "our DFT code", "known_error": "In our tests on 61 crystals, our DFT code and VASP agreed within 0.05 eV on a centre and 1 point on a share nine times in ten, but another choice of orbitals often changes a share by 10 to 60% of itself, and typically moves a centre by 0.1 eV, or by 0.3 for an early metal's d and 0.7 for a metal's p."}, "notes": ["Our DFT code projects the states on free atoms' orbitals, made orthogonal by Löwdin's method, and our own script averages over energy, so counts and shares are approximate.", "A shell's centre is the mean energy of the middle 80% of its filled states, over all its element's atoms, and its marks are the means around their 10% and 90% points. Its count includes its share of the bonds, so a formally empty shell has one too.", "In our tests against measurement (in arXiv:1505.05245 and arXiv:2007.11150), r²SCAN put the d states of Zn and Cd 1.6 to 3.2 eV too high.", "r²SCAN puts Gd's filled 4f states about 3 eV too high, and its empty ones too low.", "Energies are from the Fermi level, and states are counted down to −12 eV, or −17 for Gd 5d, Zn 3d, In 5s and In 5p. A shell may have gaps between its marks, so its centre is a mean and needn't be a level. Weight in a distant band can pull a mark far out, and the centre too.", "Densities of states are of both spins, and are converged to about 5%, except beside narrow peaks and in dips. Those at the Fermi level are averaged over about 0.1 eV, so beside a steep edge they take in its tail.", "The rest of the states lies in shells that aren't named, such as most elements' outer s, or in no orbital, as between the atoms. Most metals' empty p shells aren't projected on, so their neighbours' counts and shares take in part of that weight.", "The d shell of Gd is wide enough to take in part of the neighbours' states, so its weight in the filled states and at the Fermi level can be too high.", "These states are calculated without spin–orbit coupling, which would split Gd 4f and In 5p.", "The remaining notes are on the crystal's structure and ground state.", "A real form can lie above another if it is made at high pressure or temperature. DFT can also misrank two forms, as r²SCAN puts rutile above anatase, and hcp Co above bcc.", "r²SCAN can choose the wrong magnetic order in a metal."], "values": {"filled_shells": {"Gd 5d": {"electrons_per_atom": 2.4, "centre_eV": -2.12, "lower_mark_eV": -6.1, "upper_mark_eV": -0.4}, "Gd 4f": {"electrons_per_atom": 7.0, "centre_eV": -5.65, "lower_mark_eV": -5.7, "upper_mark_eV": -5.6}, "Zn 3d": {"electrons_per_atom": 9.9, "centre_eV": -7.45, "lower_mark_eV": -7.7, "upper_mark_eV": -7.3}, "In 5s": {"electrons_per_atom": 1.3, "centre_eV": -6.01, "lower_mark_eV": -7.9, "upper_mark_eV": -3.0}, "In 5p": {"electrons_per_atom": 2.8, "centre_eV": -2.16, "lower_mark_eV": -5.5, "upper_mark_eV": -0.6}}, "states_at_the_fermi_level_per_eV_per_atom": 0.43, "mean_states_per_eV_per_atom_in_ranges_from_the_fermi_level": {"−1.5 to 0 eV": 0.58, "−0.3 to 0 eV": 0.39, "0 to 0.3 eV": 0.44, "0 to 1.5 eV": 1.24}, "shares_at_the_fermi_level_percent": {"Gd 5d": 59, "In 5p": 27, "Gd 4f": 3, "Zn 3d": 1, "In 5s": 1, "the rest": 10}, "states_at_the_fermi_level_per_eV_per_atom_of_its_element": {"Gd 5d": 0.75, "Gd 4f": 0.035, "Zn 3d": 0.011, "In 5s": 0.008, "In 5p": 0.34}}, "structure": {"cell": {"a": 4.678, "c": 7.257}, "sites": [["Gd", "2a", 0, 0, 0], ["Zn", "2c", "1/3", "2/3", 0.25], ["In", "2d", "1/3", "2/3", 0.75]], "relaxed_in": "r²SCAN", "starting_structure": "a calculated one from the Materials Project"}, "ground_state": {"method": "r²SCAN", "program": "our DFT code", "energy_above_hull_meV_per_atom": 30, "magnetic_order": "ferromagnetic"}, "notes_on_the_results": {"notes": ["Within 1.5 eV of the Fermi level the density of states, per eV and atom and averaged over about 0.1 eV, is highest (7.75) at the upper end of that range. Within 1.5 eV of the Fermi level it is lowest (0.34) at +0.40 eV.", "The remaining notes are on the crystal's structure and ground state.", "The crystal lies 30 meV per atom above another structure of this formula, one from OQMD in space group P6_3mc."]}, "run_times": {"this_property": ["Our DFT code, r²SCAN single point with density of states (6 atoms, 405 k-points, 2,304-point k-mesh for the density of states, spin-polarised): 30 s on 16 vCPUs (Intel Xeon)."]}}